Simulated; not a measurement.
{"formula": "Sr2NiCuSb2", "space_group": "P-6m2", "property": "orbital make-up of the electronic states", "method": {"name": "r²SCAN+rVV10, with Löwdin's projections of the states", "program": "our DFT code", "known_error": "In our tests on 61 crystals, our DFT code and VASP agreed within 0.05 eV on a centre and 1 point on a share nine times in ten, but another choice of orbitals often changes a share by 10 to 60% of itself, and typically moves a centre by 0.1 eV, or by 0.3 for an early metal's d and 0.7 for a metal's p."}, "notes": ["Our DFT code projects the states on free atoms' orbitals, made orthogonal by Löwdin's method, and our own script averages over energy, so counts and shares are approximate.", "A shell's centre is the mean energy of the middle 80% of its filled states, over all its element's atoms, and its marks are the means around their 10% and 90% points. Its count includes its share of the bonds, so a formally empty shell has one too.", "Energies are from the Fermi level, and states are counted down to −12 eV, or −17 for Sb 5s and Sb 5p. A shell may have gaps between its marks, so its centre is a mean and needn't be a level. Weight in a distant band can pull a mark far out, and the centre too.", "Densities of states are of both spins, and are converged to about 5%, except beside narrow peaks and in dips. Those at the Fermi level are averaged over about 0.1 eV, so beside a steep edge they take in its tail.", "The rest of the states lies in shells that aren't named, such as most elements' outer s, or in no orbital, as between the atoms. Most metals' empty p shells aren't projected on, so their neighbours' counts and shares take in part of that weight.", "The empty d shell of Sr is projected on for the shares, and not for the counts.", "The d shell of Sr is wide enough to take in part of the neighbours' states, so its weight at the Fermi level can be too high.", "These states are calculated without spin–orbit coupling, which would split Sb 5p."], "values": {"filled_shells": {"Ni 3d": {"electrons_per_atom": 9.1, "centre_eV": -1.04, "lower_mark_eV": -2.4, "upper_mark_eV": -0.3}, "Cu 3d": {"electrons_per_atom": 9.8, "centre_eV": -2.93, "lower_mark_eV": -3.6, "upper_mark_eV": -2.0}, "Sb 5s": {"electrons_per_atom": 1.7, "centre_eV": -9.42, "lower_mark_eV": -9.9, "upper_mark_eV": -6.7}, "Sb 5p": {"electrons_per_atom": 4.5, "centre_eV": -2.51, "lower_mark_eV": -4.4, "upper_mark_eV": -0.6}}, "states_at_the_fermi_level_per_eV_per_atom": 0.48, "mean_states_per_eV_per_atom_in_ranges_from_the_fermi_level": {"−1.5 to 0 eV": 1.27, "−0.3 to 0 eV": 0.86, "0 to 0.3 eV": 0.26, "0 to 1.5 eV": 0.3}, "shares_at_the_fermi_level_percent": {"Ni 3d": 50, "Sb 5p": 28, "Sr 4d": 14, "Cu 3d": 3, "Sb 5s": 1, "the rest": 5}, "states_at_the_fermi_level_per_eV_per_atom_of_its_element": {"Sr 4d": 0.2, "Ni 3d": 1.45, "Cu 3d": 0.091, "Sb 5s": 0.01, "Sb 5p": 0.4}}, "structure": {"cell": {"a": 4.389, "c": 9.119}, "sites": [["Sr", "2g", 0, 0, 0.2468], ["Ni", "1c", "1/3", "2/3", 0], ["Cu", "1f", "2/3", "1/3", 0.5], ["Sb", "1d", "1/3", "2/3", 0.5], ["Sb", "1e", "2/3", "1/3", 0]], "relaxed_in": "r²SCAN+rVV10", "starting_structure": "a calculated one from the Open Quantum Materials Database"}, "ground_state": {"method": "r²SCAN+rVV10", "program": "our DFT code", "energy_above_hull_meV_per_atom": 40, "magnetic_order": "none"}, "notes_on_the_results": {"notes": ["Within 1.5 eV of the Fermi level the density of states, per eV and atom and averaged over about 0.1 eV, is highest (2.25) at −0.95 eV. It stays above half of that from −1.38 to −0.58 eV. Within 1.5 eV of the Fermi level it is lowest (0.10) at +0.60 eV."]}, "run_times": {"this_property": ["Our DFT code, r²SCAN+rVV10 single point with density of states, 4 runs (6 atoms, 2,312-point k-mesh for the density of states, spin-polarised): from 47 s (324 k-points) to 91 s (1,176 k-points) on 16 vCPUs (AMD EPYC), summing to 4.6 min.", "Of these, the runs added for the analysis of the shells (methods run: r²SCAN+rVV10) used 34 vCPU-minutes.", "Of these, the runs added for the analysis of the Fermi level (methods run: r²SCAN+rVV10) used 39 vCPU-minutes.", "A calculation may also rest on runs that weren't added for it."]}}